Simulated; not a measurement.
{"series": "Exchange of Me in SiMe2(OMe)2 with a co-reactant, in the gas", "what_changes": "the co-reactant", "about": "These values are gathered from the members' own records, and the series may have further members that aren't given here. A pair of members is compared in the methods that have both. The methods disagree on it if two put it in opposite orders, each by more than any stated margin, and it's otherwise too close to tell if one is within that margin. Signs are counted likewise. A percentage is null where the mean size is within the margin. Agreement between methods doesn't show that they're right.", "quantities": [{"quantity": "the reaction's enthalpy at 298 K, in kJ/mol", "methods_and_checks": ["Single points, in Gaussian bases, on PBE0-D3(BJ) structures, with shared vibrational and spin–orbit terms. CCSD(T) is in a triple-zeta basis, with MP2's correction to quadruple zeta. A member may never have been made. The check that follows covers only the members that are marked as within it. On 30 measured exchange enthalpies (nearly all the mean, per ligand, of replacing all of a centre's halides, methyls or hydrides with HF or water), ωB97M-V is off by a mean of 5 kJ/mol (11%), and passes the marks that were set beforehand."], "members": [{"member": "HF, which leaves F on the centre and gives H–Me", "note": "It's within the check.", "ωB97M-V": -156.3, "PBE0-D3(BJ)": -148.0, "r²SCAN-D4": -161.9, "ωB97M(2)": -156.4, "CCSD(T)": -158.3}, {"member": "NH3, which leaves NH2 on the centre and gives H–Me", "note": "It's within the check.", "ωB97M-V": -65.5, "PBE0-D3(BJ)": -61.7, "r²SCAN-D4": -66.5, "ωB97M(2)": -65.8, "CCSD(T)": -66.8}, {"member": "H2O, which leaves OH on the centre and gives H–Me", "note": "It's within the check.", "ωB97M-V": -112.0, "PBE0-D3(BJ)": -105.7, "r²SCAN-D4": -115.8, "ωB97M(2)": -112.5, "CCSD(T)": -114.2}], "agreement": {"margin": 4.0, "all methods": {"on_each_member's_sign": {"agree": 3, "disagree": 0}, "on_each_pair's_order": {"agree": 3, "disagree": 0}}, "PBE0-D3(BJ) against ωB97M-V": {"on_each_member's_sign": {"agree": 3, "disagree": 0}, "on_each_pair's_order": {"agree": 3, "disagree": 0}, "mean_difference": 6.13, "mean_absolute_difference_as_percent_of_the_mean_size": 5.5, "mean_absolute_difference_in_changes_between_members_as_percent_of_their_mean_size": 5.0}, "r²SCAN-D4 against ωB97M-V": {"on_each_member's_sign": {"agree": 3, "disagree": 0}, "on_each_pair's_order": {"agree": 3, "disagree": 0}, "mean_difference": -3.47, "mean_absolute_difference_as_percent_of_the_mean_size": 3.1, "mean_absolute_difference_in_changes_between_members_as_percent_of_their_mean_size": 5.1}, "ωB97M(2) against ωB97M-V": {"on_each_member's_sign": {"agree": 3, "disagree": 0}, "on_each_pair's_order": {"agree": 3, "disagree": 0}, "mean_difference": -0.3, "mean_absolute_difference_as_percent_of_the_mean_size": 0.3, "mean_absolute_difference_in_changes_between_members_as_percent_of_their_mean_size": 0.4}, "CCSD(T) against ωB97M-V": {"on_each_member's_sign": {"agree": 3, "disagree": 0}, "on_each_pair's_order": {"agree": 3, "disagree": 0}, "mean_difference": -1.83, "mean_absolute_difference_as_percent_of_the_mean_size": 1.6, "mean_absolute_difference_in_changes_between_members_as_percent_of_their_mean_size": 1.0}}}, {"quantity": "the saddle point's enthalpy over the separate reactants at 298 K, in kJ/mol", "methods_and_checks": ["Single points, in Gaussian bases, on PBE0-D3(BJ) structures, with shared vibrational and spin–orbit terms. CCSD(T) is in a triple-zeta basis, with MP2's correction to quadruple zeta. A member may never have been made. The check that follows covers only the members that are marked as within it. A check on 9 measured activation energies (of β-hydride elimination from alkyls of B, Al and Ga, and of the decay of SiH4, Si2H6 and GeH4) missed its marks, as only 5 gave a saddle in PBE0. With ωB97M-V added for such saddles, 9 of the same cases give one, and ωB97M-V is off by a mean of 10 kJ/mol (6.3%), and most on Si2H6, whose saddle lies under its products. Its changes between like molecules are 83% off, and too few are clear for a verdict. Any complex of the two reactants isn't calculated here. Where a Lewis acid meets a base such as NH3 or H2O, the barrier from their complex can be higher by 100 kJ/mol or more."], "members": [{"member": "HF, which leaves F on the centre and gives H–Me", "ωB97M-V": 126.2, "PBE0-D3(BJ)": 122.5, "r²SCAN-D4": 109.4, "ωB97M(2)": 134.6, "CCSD(T)": 139.8}, {"member": "NH3, which leaves NH2 on the centre and gives H–Me", "ωB97M-V": 200.5, "PBE0-D3(BJ)": 190.4, "r²SCAN-D4": 188.0, "ωB97M(2)": 207.3, "CCSD(T)": 206.7}, {"member": "H2O, which leaves OH on the centre and gives H–Me", "ωB97M-V": 170.9, "PBE0-D3(BJ)": 163.3, "r²SCAN-D4": 153.7, "ωB97M(2)": 178.2, "CCSD(T)": 179.4}], "agreement": {"margin": 4.0, "all methods": {"on_each_member's_sign": {"agree": 3, "disagree": 0}, "on_each_pair's_order": {"agree": 3, "disagree": 0}}, "PBE0-D3(BJ) against ωB97M-V": {"on_each_member's_sign": {"agree": 3, "disagree": 0}, "on_each_pair's_order": {"agree": 3, "disagree": 0}, "mean_difference": -7.13, "mean_absolute_difference_as_percent_of_the_mean_size": 4.3, "mean_absolute_difference_in_changes_between_members_as_percent_of_their_mean_size": 8.6}, "r²SCAN-D4 against ωB97M-V": {"on_each_member's_sign": {"agree": 3, "disagree": 0}, "on_each_pair's_order": {"agree": 3, "disagree": 0}, "mean_difference": -15.5, "mean_absolute_difference_as_percent_of_the_mean_size": 9.3, "mean_absolute_difference_in_changes_between_members_as_percent_of_their_mean_size": 6.3}, "ωB97M(2) against ωB97M-V": {"on_each_member's_sign": {"agree": 3, "disagree": 0}, "on_each_pair's_order": {"agree": 3, "disagree": 0}, "mean_difference": 7.5, "mean_absolute_difference_as_percent_of_the_mean_size": 4.5, "mean_absolute_difference_in_changes_between_members_as_percent_of_their_mean_size": 2.2}, "CCSD(T) against ωB97M-V": {"on_each_member's_sign": {"agree": 3, "disagree": 0}, "on_each_pair's_order": {"agree": 3, "disagree": 0}, "mean_difference": 9.43, "mean_absolute_difference_as_percent_of_the_mean_size": 5.7, "mean_absolute_difference_in_changes_between_members_as_percent_of_their_mean_size": 10.0}}}]}